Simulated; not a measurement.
{"formula": "K3NdPm2Te6", "space_group": "C2/m", "property": "band gap", "method": {"name": "HSE06, without phonons or spin–orbit coupling, but for the values that name the coupling", "program": "our DFT code", "known_error": "In our tests on six semiconductors with 4f electrons in the core, HSE06's gap was narrower than the measured one, mostly an edge of absorption, by 0.35 eV on average and by up to 0.6."}, "notes": ["HSE06's band edges were sought on its k-mesh, at points where the ground state's bands lie at or near their edges, and where its own levels pointed to a narrower gap. So a place that symmetry doesn't fix is usually taken from those bands, and is only rough.", "Real 4f levels can lie within the gap, and absorb light below it.", "Coordinates of k are in the reciprocal axes of the conventional cell.", "The remaining notes are on the crystal's structure and ground state.", "Nd and Pm are calculated as trivalent, with their 4f electrons held in the core, so those moments and levels are left out. Their PAW files are pslibrary's, regenerated with an added f projector that was set by agreement with VASP.", "The ground state's values with spin–orbit coupling are our DFT code's without it, plus the changes that VASP finds in r²SCAN, since our DFT code can't add it with our PAW files that hold 4f electrons in the core."], "caution": "The crystal's structure or ground state is in some doubt; see the notes after the results.", "structure": {"cell": {"a": 7.905, "b": 13.693, "c": 8.528, "beta": 108}, "sites": [["K", "2a", 0, 0, 0], ["K", "4g", 0, 0.3338, 0], ["Nd", "2d", 0, 0.5, 0.5], ["Pm", "4h", 0, 0.1667, 0.5], ["Te", "4i", 0.2375, 0, 0.7174], ["Te", "8j", 0.24, 0.3326, 0.7176]], "relaxed_in": "r²SCAN+rVV10", "starting_structure": "a calculated one from the Alexandria database"}, "values": {"band_gap_eV": 1.86, "gap_type": "indirect", "valence_top_at": "Γ", "conduction_bottom_at": "zone-boundary point k = (0.5, 0.5, −0.5)", "least_direct_gap_eV": 2.45, "least_direct_gap_at": "near k = (0, 0.84, 0)", "band_gap_with_spin_orbit_eV": 1.57, "least_direct_gap_with_spin_orbit_eV": 2.33}, "ground_state": {"method": "r²SCAN+rVV10", "program": "our DFT code", "energy_above_hull_meV_per_atom": 0, "band_gap_eV": 1.5, "band_gap_with_spin_orbit_eV": 1.21, "magnetic_order_without_4f_moments": "none"}, "notes_on_the_results": {"notes": ["The gap with spin–orbit coupling is HSE06's, less the 0.29 eV that the coupling takes from the gap in VASP's r²SCAN on this structure. That is only an estimate, and may be too wide, since VASP's band edges weren't searched for. The least direct gap with it is estimated in the same way. The coupling can't be added in our DFT code, since our PAW files with 4f electrons in the core are only scalar-relativistic.", "The remaining notes are on the crystal's structure and ground state.", "The ground state's band edges weren't searched for again with spin–orbit coupling, so its gap with that may be too wide."]}, "run_times": {"this_property": ["Our DFT code, HSE06 single point with band energies (12 atoms, 36 k-points, bands at 5 k-points): 2.6 min on 32 vCPUs (Intel Xeon)."]}}